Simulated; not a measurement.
{"formula": "Cs6PdSb2", "space_group": "R-3m", "property": "relaxed structure and formation energy", "method": {"name": "r²SCAN+rVV10", "program": "dft"}, "notes": ["The values with spin–orbit coupling rest on a further run, with no atom moved. All the others leave it out.", "The hull is built from a list of measured and predicted phases of these elements, in the same method. Most of those were relaxed by a learned potential and then loosely by DFT, which in a few left the potential's cell as it was.", "In our tests the cohesive energies of 22 transition metals missed by 0.4 eV per atom on average, and a compound carries its elements' errors in proportion.", "A label such as Cs1 counts that element's sites, in the structure's order.", "The formation energy is relative to bcc Cs, fcc Pd (ferromagnetic in r²SCAN+rVV10, unlike the real metal; the moments lower that metal by about 10 meV per Pd atom) and rhombohedral Sb.", "Our list of phases has no other structure of this formula, so none was compared."], "caution": "Some of these results are doubtful; see the notes after them.", "structure": {"cell": {"a": 6.4, "c": 33.614}, "sites": [["Cs", "6c", 0, 0, 0.1939], ["Cs", "6c", 0, 0, 0.3079], ["Cs", "6c", 0, 0, 0.4216], ["Pd", "3a", 0, 0, 0], ["Sb", "6c", 0, 0, 0.0801]], "relaxed_in": "r²SCAN+rVV10", "before_relaxation": {"source": "a guess, made by putting other elements into a known structure and scaling its cell", "space_group": "R-3m", "cell": {"a": 6.541, "c": 35.305}, "sites": [["Cs", "6c", 0, 0, 0.1923], ["Cs", "6c", 0, 0, 0.304], ["Cs", "6c", 0, 0, 0.4189], ["Pd", "3a", 0, 0, 0], ["Sb", "6c", 0, 0, 0.083]]}}, "values": {"formation_energy_eV_per_atom": -0.459, "energy_above_hull_meV_per_atom": 55, "cohesive_energy_eV_per_atom": 2.09, "band_gap_eV": 0.0, "states_at_fermi_level_per_eV_per_atom": 0.03, "unenhanced_sommerfeld_coefficient_mJ_per_K2_per_mol_of_atoms": 0.08, "density_g_per_cm3": 4.79, "volume_Å3_per_atom": 44.16, "magnetic_order": "none", "formation_energy_with_spin_orbit_eV_per_atom": -0.46, "band_gap_with_spin_orbit_eV": 0.0, "states_at_fermi_level_with_spin_orbit_per_eV_per_atom": 0.04, "dimensions_of_bonding": 3, "is_polar": false, "nearest_neighbours_Å": {"Pd–Sb": 2.69, "Cs–Sb": 3.7, "Cs–Pd": 3.79}, "neighbours": {"Cs1": "4 Sb (1 at 3.82 and 3 at 4.20 Å) and 7 Cs (1 at 3.83, 3 at 4.08 and 3 at 4.12 Å)", "Cs2": "3 Pd at 3.79 Å, 8 Cs at 3.82 to 4.25 Å and 3 Sb at 4.13 Å", "Cs3": "3 Sb at 3.70 Å and 7 Cs (1 at 3.82, 3 at 4.08 and 3 at 4.25 Å)", "Pd": "2 Sb at 2.69 Å (180° apart) and 6 Cs at 3.79 Å", "Sb": "1 Pd at 2.69 Å and 10 Cs at 3.70 to 4.20 Å"}, "lowest_mixture_of_other_formulas": [{"formula": "Cs3Sb", "space_group": "Pmmn", "share_of_atoms": 0.889, "formation_energy_eV_per_atom": -0.578, "structure_is_from": "our own calculations"}, {"formula": "Pd", "share_of_atoms": 0.111}], "energy_above_that_mixture_meV_per_atom": 55}, "notes_on_the_results": {"notes": ["DFT reaches this structure both by itself and after a learned potential has taken the relaxation's first steps. No distortion of lower symmetry was looked for, except any that an order of spins or orbitals brings, so the crystal may be unstable against one.", "The states at the Fermi level are averaged over about 0.1 eV. Its bands overlap so little that this average may be what gives it most of them, so they and the Sommerfeld coefficient are only rough.", "No moments survive from a start with parallel spins.", "Any gap is under 0.05 eV, as the valence and conduction bands touch or nearly do. They are at most 0.04 eV apart.", "With spin–orbit coupling any gap is at most 0.05 eV.", "Its bands, in r²SCAN+rVV10, touch or overlap only slightly, and that functional can close a real gap."], "on_the_method": {"known_error": "On compounds with a large volume per atom in our tests, it missed measured formation enthalpies by 0.06 eV per atom and volumes by 1.7% on average. Its competing phases and elements may have used any of our builds. Put on one zero, their energies agreed within 0.13 meV per atom in nine of ten, but about one magnetic run in fifty ended in another state."}}, "run_times": {"relaxation_and_ground_state": ["The learned potential PET-MAD, first guess at the structure, which DFT may not use (9 atoms): 12 s on 4 vCPUs (AMD EPYC).", "r²SCAN+rVV10 single point, 5 runs (9 atoms): from 13 s (25 k-points, spin-polarised) to 25 s (108 k-points, spin-polarised, light settings) on 4 vCPUs (Intel Xeon), summing to 84 s.", "r²SCAN+rVV10 relaxation, 2 runs (9 atoms): 14 s (25 k-points, 4 steps) and 32 s (49 k-points, 7 steps) on 4 vCPUs (Intel Xeon).", "r²SCAN+rVV10 relaxation, 3 runs (9 atoms): from 7 s (256 k-points, 2 steps) to 16 s (108 k-points, 6 steps) on 16 vCPUs, summing to 32 s.", "r²SCAN+rVV10 single point with band energies, 2 runs (9 atoms, 108 k-points): 15 s (bands at 80 k-points) and 19 s (bands at 213 k-points) on 16 vCPUs (Intel Xeon).", "r²SCAN+rVV10 single point with band energies (9 atoms, 108 k-points, bands at 8 k-points): 14 s on 4 vCPUs (Intel Xeon).", "r²SCAN+rVV10 single point with density of states (9 atoms, 49 k-points, 392-point k-mesh for the density of states): 12 s on 16 vCPUs (Intel Xeon).", "r²SCAN+rVV10+SOC single point with density of states (9 atoms, 49 k-points, 392-point k-mesh for the density of states): 94 s on 16 vCPUs (Intel Xeon).", "r²SCAN+rVV10+SOC single point with band energies (9 atoms, 49 k-points, bands at 10 k-points): 9 s on 16 vCPUs (Intel Xeon).", "Together these used 59 vCPU-minutes."]}}